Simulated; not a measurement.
{"formula": "BaCa2MgAu4", "space_group": "R-3m", "property": "orbital make-up of the electronic states", "method": {"name": "r²SCAN, with Löwdin's projections of the states", "program": "our DFT code", "known_error": "In our tests on 61 crystals, our DFT code and VASP agreed within 0.05 eV on a centre and 1 point on a share nine times in ten, but another choice of orbitals often changes a share by 10 to 60% of itself, and typically moves a centre by 0.1 eV, or by 0.3 for an early metal's d and 0.7 for a metal's p."}, "notes": ["Our DFT code projects the states on free atoms' orbitals, made orthogonal by Löwdin's method, and our own script averages over energy, so counts and shares are approximate.", "A shell's centre is the mean energy of the middle 80% of its filled states, over all its element's atoms, and its marks are the means around their 10% and 90% points. Its count includes its share of the bonds, so a formally empty shell has one too.", "Energies are from the Fermi level, and states are counted down to −12 eV, or −17 for Ba 5p. A shell may have gaps between its marks, so its centre is a mean and needn't be a level. Weight in a distant band can pull a mark far out, and the centre too.", "Densities of states are of both spins, and are converged to about 5%, except beside narrow peaks and in dips. Those at the Fermi level are averaged over about 0.1 eV, so beside a steep edge they take in its tail.", "The empty d shells of Ba and Ca are projected on for the shares, and not for the counts.", "The d shells of Ba and Ca are wide enough to take in part of the neighbours' states, so their weight at the Fermi level can be too high.", "These states are calculated without spin–orbit coupling, which would split Au 5d and Ba 5p."], "caution": "Some of these results are doubtful; see the notes after them.", "structure": {"cell": {"a": 5.013, "c": 28.165}, "sites": [["Ba", "3a", 0, 0, 0], ["Ca", "6c", 0, 0, 0.2334], ["Mg", "3b", 0, 0, 0.5], ["Au", "6c", 0, 0, 0.1283], ["Au", "6c", 0, 0, 0.4023]], "relaxed_in": "r²SCAN", "starting_structure": "a calculated one from the Alexandria database"}, "values": {"filled_shells": {"Ba 5p": {"electrons_per_atom": 6.0, "centre_eV": -14.15, "lower_mark_eV": -14.2, "upper_mark_eV": -14.1}, "Au 5d": {"electrons_per_atom": 9.8, "centre_eV": -4.71, "lower_mark_eV": -5.3, "upper_mark_eV": -4.0}}, "states_at_the_fermi_level_per_eV_per_atom": 0.57, "mean_states_per_eV_per_atom_in_ranges_from_the_fermi_level": {"−1.5 to 0 eV": 0.31, "−0.3 to 0 eV": 0.48, "0 to 0.3 eV": 0.59, "0 to 1.5 eV": 0.6}, "shares_at_the_fermi_level_percent": {"Ca 3d": 24, "Ba 5d": 22, "Au 5d": 3, "the rest": 51}, "states_at_the_fermi_level_per_eV_per_atom_of_its_element": {"Ba 5d": 0.99, "Ca 3d": 0.54, "Au 5d": 0.04}}, "ground_state": {"method": "r²SCAN", "program": "our DFT code", "energy_above_hull_meV_per_atom": 75, "magnetic_order": "none"}, "notes_on_the_results": {"notes": ["Within 1.5 eV of the Fermi level the density of states, per eV and atom and averaged over about 0.1 eV, is highest (0.72) at +0.90 eV. Within 1.5 eV of the Fermi level it is lowest (0.19) at the lower end of that range.", "The rest of the states lies in shells that aren't named, such as most elements' outer s, or in no orbital, as between the atoms. At the Fermi level it is so large that the named shells are a poor description. Most metals' empty p shells aren't projected on, so their neighbours' counts and shares take in part of that weight."]}, "run_times": {"this_property": ["Our DFT code, r²SCAN single point with density of states, 2 runs (8 atoms, 8×8×8 k-mesh, 15×15×15 k-mesh for the density of states): 25 to 35 s each on 16 vCPUs (AMD EPYC).", "Of these, the runs added for the analysis of the shells (methods run: r²SCAN) used 6.7 vCPU-minutes.", "Of these, the runs added for the analysis of the Fermi level (methods run: r²SCAN) used 9.3 vCPU-minutes.", "A calculation may also rest on runs that weren't added for it."]}}